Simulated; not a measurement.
{"material": "Pt(111) on La₂O₃(0001) (A-type sesquioxide structure)", "family": "metal films on oxides and halides", "design": {"metal": "Pt(111)", "substrate": "La2O3(0001)"}, "interface": "Pt(111) on La₂O₃(0001) (A-type sesquioxide structure)", "metal_structure": "fcc", "model": "A clean film on a clean face, at 0 K. It is strained to a common cell with at least six of its atoms to a layer, and never to a smaller one or a multiple of that, even where the two lattices match, so it usually meets the face at many different sites. The work of adhesion is the work to part them, or twice the metal's surface energy if that is less. The contact angle follows from it by the Young–Dupré equation.", "method": "r²SCAN+rVV10 with PAW at 450 eV, in the DFT code. The learned potential PET-MAD searched for the face's reconstruction and the film's placing, and DFT relaxed the lowest that it found, with the ceramic's lower half held and the film's outer layers rigid. There is no dipole correction. Each material's crystal and surface energy, and an insulator's band edges, were calculated once beforehand, and aren't among this design's timed runs.", "check_against_measurements": {"summary": "The work of adhesion was compared with published wetting, mostly read at second hand (Harding 1970, Ogino 1973, Li 1992, Gladkikh 2015, and others). Nearly all is of liquid drops, whose works were divided by 0.78, the median ratio of the liquids' measured tensions to the calculated surface energies. On 46 pairs, changes were 0.73 J/m² off, against 0.84 for predicting none, but changes of substrate alone were no better than predicting none, and Fe, Co and Ni on silica came out about 1 J/m² too low. So the least change is supported only for a change of metal. A single contact angle, fitted to all pairs, does better, at 0.60. Pairs that reacted in the laboratory were left out, though some are allowed here, such as Ti on MgO. The angle was not scored, and the height and the barrier are unchecked. Three pairs that were found later, on Y₂O₃ and BaTiO₃, were missed by 0.4 to 0.6 J/m², and leave those figures nearly as they are. Only 16 of the listed crystals were compared, so the rest are unchecked, as are films of Sb, Bi and compounds.", "properties": {"work of adhesion": {"bar": "missed, with an error in a change of 0.73 J/m² where at most 0.45 was allowed, and 73% of signs right where 80% were needed", "least_change_taken_as_resolved": "0.8 J/m²"}}, "failed": {"a work of adhesion's change between two substrates": "an error in a change of 0.68 J/m², against a bar of 0.45 and 0.60 for predicting no change"}}, "known_limit": "The work to part is the strained film's, while the metal's surface energy is the unstrained one. The contact angle, the cap on the work of adhesion and any interface energy therefore mix the two, and may be biased where the strain changes the film's area by over 5%, as it does in this cell. The size of that bias wasn't calculated.", "work_of_adhesion_J_per_m2": 1.39, "work_to_part_J_per_m2": 1.39, "work_to_part_before_sides_relax_J_per_m2": 1.98, "work_to_part_by_PET_MAD_J_per_m2": 1.06, "given_back_as_sides_relax_J_per_m2": {"film": 0.09, "ceramic": 0.49}, "contact_angle_degrees": 110, "metal_surface_energy_J_per_m2": 2.1, "ceramic_surface_energy_mean_of_both_faces_J_per_m2": 0.98, "first_layer_above_highest_ceramic_atom_angstrom": 2.08, "first_layer_to_nearest_ceramic_atom": {"Pt–O": {"least_angstrom": 2.02, "mean_angstrom": 2.93, "film_atoms": 13, "film_atoms_near_the_least": 4, "near_means_within_angstrom": 0.35}, "Pt–La": {"least_angstrom": 3.05, "mean_angstrom": 3.33, "film_atoms": 13, "film_atoms_near_the_least": 8, "near_means_within_angstrom": 0.35}}, "in_the_top_angstrom_of_a_cell_of_the_bare_face": "1 O and 1 La", "area_angstrom2": 93.6, "film_principal_strains": [0.0385, 0.0385], "angle_as_laid_between_film_shortest_in_plane_bond_and_face_shortest_repeat_degrees": 5.2, "k_mesh": [3, 3, 1], "electron_barrier_with_HSE06_edges_eV": 3.32, "ceramic_HSE06_gap_on_its_mesh_eV": 5.29, "barrier_range_over_the_middle_atoms_eV": 0.66, "barrier_definition": "The bulk's HSE06 conduction edge, lined up on the electrostatic potential at the slab's middle atoms, less the slab's r²SCAN+rVV10 Fermi level. The range is the span of those atoms' line-ups. That span is between single sites of a thin, relaxed slab, and isn't the mean's error. In 173 test designs the innermost atoms alone moved the mean by at most about 0.25 eV.", "bulk_HSE06_and_r2SCAN_edges_seconds_on_16_CPUs": 53, "structure_relaxed_by_PET_MAD": {"cell_angstrom": [[-9.822, 3.402, 0.0], [1.964, -10.207, 0.0], [0.0, 0.0, 30.342]], "elements": ["O", "O", "O", "O", "O", "O", "O", "La", "La", "La", "La", "La", "La", "La", "O", "O", "O", "O", "O", "O", "O", "La", "La", "La", "La", "La", "La", "La", "O", "O", "O", "O", "O", "O", "O", "O", "O", "O", "O", "O", "O", "O", "La", "La", "La", "La", "La", "La", "La", "O", "O", "O", "O", "O", "O", "O", "La", "La", "La", "La", "La", "La", "La", "O", "O", "O", "O", "O", "O", "O", "Pt", "Pt", "Pt", "Pt", "Pt", "Pt", "Pt", "Pt", "Pt", "Pt", "Pt", "Pt", "Pt", "Pt", "Pt", "Pt", "Pt", "Pt", "Pt", "Pt", "Pt", "Pt", "Pt", "Pt", "Pt", "Pt", "Pt", "Pt", "Pt", "Pt", "Pt", "Pt", "Pt", "Pt", "Pt", "Pt", "Pt", "Pt", "Pt", "Pt", "Pt", "Pt", "Pt", "Pt", "Pt", "Pt", "Pt", "Pt", "Pt", "Pt", "Pt", "Pt"], "positions_angstrom": [[-3.923, -4.532, 5.5], [-5.888, -1.13, 5.5], [-7.852, 2.272, 5.5], [0.006, -4.532, 5.5], [-1.959, -1.13, 5.5], [-1.959, -7.935, 5.5], [-7.852, -4.532, 5.5], [-1.947, -5.658, 6.103], [-3.911, -2.256, 6.103], [-5.876, 1.147, 6.103], [-7.84, -2.256, 6.103], [0.018, -2.256, 6.103], [0.018, -9.06, 6.103], [-5.876, -5.658, 6.103], [-3.948, -6.819, 7.606], [-5.912, -3.417, 7.606], [-7.876, -0.014, 7.606], [-0.019, -6.819, 7.606], [-1.983, -3.417, 7.606], [-3.948, -0.014, 7.606], [-0.019, -0.014, 7.606], [-3.925, -4.534, 9.084], [-5.889, -1.131, 9.084], [-7.853, 2.271, 9.084], [0.004, -4.534, 9.084], [-1.96, -1.131, 9.084], [-1.96, -7.936, 9.084], [-7.853, -4.534, 9.084], [-1.964, -5.67, 9.743], [-3.929, -2.268, 9.743], [-5.893, 1.134, 9.743], [-7.857, -2.268, 9.743], [-0.0, -2.268, 9.743], [-0.0, -9.073, 9.743], [-5.893, -5.67, 9.743], [-3.958, -4.636, 11.602], [-5.889, -1.136, 11.407], [-7.93, 2.273, 11.626], [-0.046, -4.515, 11.694], [-1.945, -1.119, 11.476], [-1.921, -7.869, 11.538], [-7.791, -4.534, 11.491], [-1.998, -5.674, 12.283], [-3.958, -2.263, 12.178], [-5.871, 1.094, 12.197], [-7.783, -2.26, 12.244], [-0.071, -2.223, 12.293], [0.037, -9.067, 12.204], [-5.956, -5.678, 12.297], [-3.845, -7.386, 13.814], [-5.82, -3.083, 13.681], [-7.439, -0.209, 13.762], [0.479, -6.936, 13.902], [-2.412, -3.094, 13.74], [-3.883, 0.064, 13.765], [1.631, -10.037, 13.689], [-3.831, -4.464, 15.257], [-5.776, -1.151, 15.203], [-7.681, 2.214, 15.248], [0.182, -4.638, 15.348], [-1.86, -1.204, 15.216], [-1.927, -7.975, 15.228], [-7.82, -4.642, 15.328], [-1.852, -5.637, 14.854], [-3.859, -2.244, 16.106], [-5.749, 1.077, 16.121], [-7.635, -2.272, 16.143], [0.145, -2.393, 14.891], [-0.058, -9.212, 16.119], [-5.78, -5.68, 14.885], [-10.262, -6.251, 18.103], [-7.448, -6.682, 18.166], [-4.678, -6.847, 18.201], [-11.628, -3.683, 18.251], [-9.103, -9.023, 18.202], [-6.388, -9.252, 18.228], [-13.383, -6.011, 18.126], [-8.064, -11.605, 18.284], [-5.268, -12.0, 18.119], [-11.937, -8.834, 18.117], [-8.709, -4.053, 18.339], [-3.874, -14.571, 18.234], [-10.832, -11.41, 18.24], [-11.776, -5.477, 20.347], [-8.886, -5.721, 20.445], [-6.021, -5.957, 20.444], [-12.988, -2.822, 20.457], [-10.58, -7.983, 20.331], [-7.689, -8.304, 20.442], [-4.802, -8.586, 20.42], [-9.377, -10.618, 20.459], [-6.43, -10.93, 20.416], [-3.6, -11.181, 20.235], [-8.146, -13.286, 20.461], [-5.217, -13.52, 20.441], [-12.21, -10.345, 20.417], [-13.119, -4.464, 22.576], [-10.248, -4.726, 22.576], [-7.377, -4.988, 22.576], [-4.506, -5.249, 22.576], [-11.91, -7.081, 22.576], [-9.039, -7.343, 22.576], [-6.168, -7.605, 22.576], [-10.702, -9.699, 22.576], [-7.83, -9.96, 22.576], [-4.96, -10.222, 22.576], [-9.493, -12.316, 22.576], [-6.622, -12.577, 22.576], [-3.751, -12.839, 22.576], [-10.399, -6.384, 24.842], [-7.528, -6.645, 24.842], [-4.657, -6.907, 24.842], [-11.608, -3.766, 24.842], [-9.19, -9.001, 24.842], [-6.32, -9.262, 24.842], [-13.27, -6.122, 24.842], [-7.982, -11.618, 24.842], [-5.111, -11.88, 24.842], [-12.061, -8.739, 24.842], [-8.737, -4.028, 24.842], [-3.902, -14.497, 24.842], [-10.852, -11.356, 24.842]]}, "structure_relaxed_by_DFT": {"cell_angstrom": [[-9.822, 3.402, 0.0], [1.964, -10.207, 0.0], [0.0, 0.0, 30.342]], "elements": ["O", "O", "O", "O", "O", "O", "O", "La", "La", "La", "La", "La", "La", "La", "O", "O", "O", "O", "O", "O", "O", "La", "La", "La", "La", "La", "La", "La", "O", "O", "O", "O", "O", "O", "O", "O", "O", "O", "O", "O", "O", "O", "La", "La", "La", "La", "La", "La", "La", "O", "O", "O", "O", "O", "O", "O", "La", "La", "La", "La", "La", "La", "La", "O", "O", "O", "O", "O", "O", "O", "Pt", "Pt", "Pt", "Pt", "Pt", "Pt", "Pt", "Pt", "Pt", "Pt", "Pt", "Pt", "Pt", "Pt", "Pt", "Pt", "Pt", "Pt", "Pt", "Pt", "Pt", "Pt", "Pt", "Pt", "Pt", "Pt", "Pt", "Pt", "Pt", "Pt", "Pt", "Pt", "Pt", "Pt", "Pt", "Pt", "Pt", "Pt", "Pt", "Pt", "Pt", "Pt", "Pt", "Pt", "Pt", "Pt", "Pt", "Pt", "Pt", "Pt", "Pt", "Pt"], "positions_angstrom": [[-3.923, -4.532, 5.5], [-5.888, -1.13, 5.5], [-7.852, 2.272, 5.5], [0.006, -4.532, 5.5], [-1.959, -1.13, 5.5], [-1.959, -7.935, 5.5], [-7.852, -4.532, 5.5], [-1.947, -5.658, 6.103], [-3.911, -2.256, 6.103], [-5.876, 1.147, 6.103], [-7.84, -2.256, 6.103], [0.018, -2.256, 6.103], [0.018, -9.06, 6.103], [-5.876, -5.658, 6.103], [-3.948, -6.819, 7.606], [-5.912, -3.417, 7.606], [-7.876, -0.014, 7.606], [-0.019, -6.819, 7.606], [-1.983, -3.417, 7.606], [-3.948, -0.014, 7.606], [-0.019, -0.014, 7.606], [-3.925, -4.534, 9.084], [-5.889, -1.131, 9.084], [-7.853, 2.271, 9.084], [0.004, -4.534, 9.084], [-1.96, -1.131, 9.084], [-1.96, -7.936, 9.084], [-7.853, -4.534, 9.084], [-1.964, -5.67, 9.743], [-3.929, -2.268, 9.743], [-5.893, 1.134, 9.743], [-7.857, -2.268, 9.743], [0.0, -2.268, 9.743], [0.0, -9.073, 9.743], [-5.893, -5.67, 9.743], [-3.956, -4.622, 11.621], [-5.885, -1.134, 11.454], [-7.922, 2.268, 11.642], [-0.032, -4.53, 11.74], [-1.949, -1.123, 11.502], [-1.927, -7.884, 11.57], [-7.791, -4.536, 11.509], [-1.997, -5.676, 12.269], [-3.938, -2.269, 12.15], [-5.878, 1.113, 12.168], [-7.783, -2.275, 12.201], [-0.063, -2.232, 12.274], [0.048, -9.058, 12.176], [-5.941, -5.684, 12.284], [-3.856, -7.307, 13.801], [-5.845, -3.156, 13.714], [-7.502, -0.196, 13.779], [0.386, -6.984, 13.893], [-2.361, -3.137, 13.722], [-3.899, 0.029, 13.788], [1.642, -10.038, 13.713], [-3.865, -4.488, 15.212], [-5.781, -1.147, 15.137], [-7.697, 2.206, 15.244], [0.175, -4.617, 15.245], [-1.881, -1.201, 15.172], [-1.902, -7.957, 15.158], [-7.83, -4.633, 15.302], [-1.864, -5.631, 14.934], [-3.89, -2.252, 16.076], [-5.716, 1.06, 16.086], [-7.658, -2.247, 16.1], [0.129, -2.361, 14.941], [-0.067, -9.214, 16.105], [-5.817, -5.703, 14.967], [-10.307, -6.296, 18.064], [-7.458, -6.672, 18.169], [-4.67, -6.824, 18.183], [-11.609, -3.702, 18.242], [-9.12, -9.002, 18.211], [-6.358, -9.248, 18.213], [-13.338, -5.983, 18.082], [-8.058, -11.584, 18.271], [-5.292, -11.971, 18.069], [-11.957, -8.85, 18.076], [-8.723, -4.07, 18.324], [-3.903, -14.54, 18.213], [-10.834, -11.406, 18.23], [-11.783, -5.477, 20.302], [-8.899, -5.737, 20.396], [-6.025, -5.946, 20.395], [-12.989, -2.812, 20.408], [-10.589, -7.983, 20.282], [-7.673, -8.297, 20.398], [-4.792, -8.568, 20.363], [-9.376, -10.616, 20.41], [-6.423, -10.934, 20.365], [-3.614, -11.181, 20.18], [-8.141, -13.268, 20.413], [-5.224, -13.503, 20.391], [-12.211, -10.337, 20.367], [-13.122, -4.458, 22.495], [-10.251, -4.72, 22.495], [-7.38, -4.982, 22.495], [-4.509, -5.243, 22.495], [-11.913, -7.075, 22.495], [-9.042, -7.337, 22.495], [-6.171, -7.599, 22.495], [-10.704, -9.693, 22.495], [-7.833, -9.954, 22.495], [-4.962, -10.216, 22.495], [-9.495, -12.31, 22.495], [-6.624, -12.571, 22.495], [-3.753, -12.833, 22.495], [-10.402, -6.378, 24.761], [-7.531, -6.639, 24.761], [-4.66, -6.901, 24.761], [-11.61, -3.76, 24.761], [-9.193, -8.995, 24.761], [-6.322, -9.256, 24.761], [-13.273, -6.116, 24.761], [-7.984, -11.612, 24.761], [-5.113, -11.874, 24.761], [-12.064, -8.733, 24.761], [-8.74, -4.022, 24.761], [-3.904, -14.491, 24.761], [-10.855, -11.35, 24.761]]}, "notes_on_the_results": {"warnings": ["The ceramic's top, from which the height is taken, is at its highest O, and 0.33 Å above the bare face's. Of the atoms in its outer 1 Å, 4 of 7 O have risen by 0.30 to 0.33 Å, 1 of 7 La has risen by 0.13 Å and 3 of 7 O have sunk by 0.81 to 0.84 Å. The rest have kept their heights within 0.1 Å."]}, "run_times": ["search of a film's placings with PET-MAD (122 atoms): 76 s on 16 vCPUs (AMD EPYC).", "r²SCAN+rVV10 relaxation of a slab, 5 runs (52 to 122 atoms): 73 to 1,548 s each on 16 vCPUs (AMD EPYC, Intel Xeon).", "r²SCAN+rVV10 levels of a slab (122 atoms): 136 s on 16 vCPUs (Intel Xeon)."]}